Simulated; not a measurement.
{"formula": "Zr2V3Fe", "space_group": "P6_3/mmc", "property": "Bader charges", "method": {"name": "r²SCAN, with Bader's analysis of the density", "program": "our DFT code", "known_error": "In our tests on over 100 crystals, our DFT code's and VASP's mean charges of an element differed by 0.01 e in the median, and by about 0.3 e at most, in perchlorates, where our DFT code's match a calculation with all the electrons."}, "notes": ["A Bader charge is not an oxidation state: in a salt it's usually smaller, and in an alloy it also counts how the atoms share the space.", "Our own script averages the atoms' charges, and gives any maximum of the density on a bond between two like atoms of a non-metal or metalloid to those atoms.", "Electrons between the atoms, as in an electride, count as an atom's unless the density has a maximum there.", "The remaining notes are on the crystal's structure and ground state.", "r²SCAN puts the magnetic metals Cr, Fe and Co too low in energy beside many of their compounds, so one that has been made can seem unstable, most of all where that element is among its competing phases.", "r²SCAN can give a metal moments that are too large, or that the real one lacks, and can choose the wrong order."], "caution": "The crystal's structure or ground state is in some doubt; see the notes after the results.", "structure": {"cell": {"a": 5.287, "c": 8.059}, "sites": [["Zr", "4f", "1/3", "2/3", 0.0579], ["V", "6h", 0.8323, 0.6646, 0.25], ["Fe", "2a", 0, 0, 0]], "relaxed_in": "r²SCAN", "starting_structure": "a guess, made by putting other elements into another crystal's structure, and relaxing or resizing it with learned potentials"}, "values": {"mean_charges_e": {"Zr": 1.07, "V": -0.2, "Fe": -1.55}, "mean_basin_volumes_Å3": {"Zr": 15.8, "V": 15.6, "Fe": 19.1}}, "ground_state": {"method": "r²SCAN", "program": "our DFT code", "energy_above_hull_meV_per_atom": 7, "magnetic_order": "antiferromagnetic"}, "notes_on_the_results": {"notes": ["The remaining notes are on the crystal's structure and ground state.", "In its magnetic order, a distortion strains the crystal by up to 0.3%, which is averaged out in the structure that is given."]}, "run_times": {"this_property": ["Our DFT code, r²SCAN single point with Bader charges (24 atoms, 300 k-points, spin-polarised): 2.1 min on 16 vCPUs (AMD EPYC)."]}}